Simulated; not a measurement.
{"formula": "BaLaMgNbO6", "space_group": "F-43m", "property": "relaxed structure and formation energy", "method": {"name": "r²SCAN", "program": "our DFT code", "known_error": "On oxides and halides in our tests, it missed measured formation enthalpies by 0.07 eV per atom and volumes by 1% on average. Its competing phases and elements may have used any of our builds. Put on one zero, their energies agreed within 0.13 meV per atom in nine of ten, but about one magnetic run in fifty ended in another state."}, "notes": ["The hull is built from a list of measured and predicted phases of these elements, in the same method. Most of those were relaxed by a learned potential and then loosely by DFT, which in a few left the potential's cell as it was.", "In our tests the cohesive energies of 22 transition metals missed by 0.4 eV per atom on average, and a compound carries its elements' errors in proportion.", "Our list of phases has no other structure of this formula, so none was compared.", "The relaxed crystal is itself among the listed phases, one from the Materials Project.", "In a wide-gap oxide of Ti, V, Nb, Ta, Mo or W, the gap in r²SCAN is typically 0 to 15% below the measured edge of absorption, by our tests."], "caution": "Some of these results are doubtful; see the notes after them.", "values": {"formation_energy_eV_per_atom": -3.254, "energy_above_hull_meV_per_atom": 61, "cohesive_energy_eV_per_atom": 6.37, "band_gap_eV": 3.51, "gap_is_direct": false, "least_direct_gap_eV": 3.56, "density_g_per_cm3": 6.24, "volume_Å3_per_atom": 13.02, "magnetic_order": "none", "dimensions_of_bonding": 3, "is_polar": false, "nearest_neighbours_Å": {"Nb–O": 1.98, "Mg–O": 2.05, "Ba–O": 2.84, "La–O": 2.84}, "neighbours": {"Ba": "12 O at 2.84 Å [BaO₁₂ cuboctahedron]", "La": "12 O at 2.84 Å [LaO₁₂ cuboctahedron]", "Mg": "6 O at 2.05 Å [MgO₆ octahedron]", "Nb": "6 O at 1.98 Å [NbO₆ octahedron]", "O": "1 Nb at 1.98 Å, 1 Mg at 2.05 Å, 2 La at 2.84 Å and 2 Ba at 2.84 Å"}, "shortest_distances_of_other_pairs_Å": {"Ba–Mg": 3.48, "Ba–Nb": 3.48, "La–Mg": 3.48, "La–Nb": 3.48}, "lowest_mixture_of_other_formulas": [{"formula": "Ba3MgNb2O9", "space_group": "P-3m1", "share_of_atoms": 0.5, "formation_energy_eV_per_atom": -3.215, "structure_is_from": "the Materials Project"}, {"formula": "La3NbO7", "space_group": "Pnma", "share_of_atoms": 0.367, "formation_energy_eV_per_atom": -3.578, "structure_is_from": "the Materials Project"}, {"formula": "MgO", "space_group": "Fm-3m", "share_of_atoms": 0.133, "formation_energy_eV_per_atom": -2.973, "structure_is_from": "the Materials Project"}], "energy_above_that_mixture_meV_per_atom": 61}, "structure": {"cell": {"a": 8.046}, "sites": [["Ba", "4a", 0, 0, 0], ["La", "4b", 0.5, 0.5, 0.5], ["Mg", "4c", 0.25, 0.25, 0.25], ["Nb", "4d", 0.75, 0.75, 0.75], ["O", "24g", 0.5042, 0.25, 0.25]], "relaxed_in": "r²SCAN", "before_relaxation": {"source": "a calculated one from the Alexandria database", "space_group": "F-43m", "cell": {"a": 8.139}, "sites": [["Ba", "4a", 0, 0, 0], ["La", "4b", 0.5, 0.5, 0.5], ["Mg", "4c", 0.25, 0.25, 0.25], ["Nb", "4d", 0.75, 0.75, 0.75], ["O", "24g", 0.5034, 0.25, 0.25]]}}, "repeats": [{"of": "relaxation and ground state", "report": ["VASP relaxed BaLaMgNbO₆ again in r²SCAN, from our DFT code's structure but with its own starting spins, with VASP's own PAW files and energies of the elements. Our DFT code's values are in brackets.", "It has space group F-43m, with a = 8.043 Å (8.046 Å), and no atom shifted by more than 0.002 Å within the cell.", "Formation energy: −3.268 eV per atom (−3.254).", "Volume: 13.01 Å³ per atom (13.02).", "Gap: 3.50 eV (3.51)."], "run_times": {"this_calculation": ["The learned potential PET-OMat, finite-difference Hessian to precondition DFT's relaxation (10 atoms): 15 s on 4 vCPUs (AMD EPYC)."]}}], "notes_on_the_results": {"notes": ["A learned potential took the relaxation's first steps, and DFT finished it. Its relaxation looked for no distortion of lower symmetry, except any that an order of spins or orbitals brings. A separate calculation of its harmonic phonons, in the same method, gave an imaginary mode. That may mean that the crystal would distort at 0 K. These values are for the structure as given.", "Through its 12 O, Ba shares faces with 6 La, 4 Mg and 4 Nb, and corners with 12 Ba. Through its 12 O, La shares faces with 6 Ba, 4 Mg and 4 Nb, and corners with 12 La. Through its 6 O, Mg shares faces with 4 Ba and 4 La, and corners with 6 Nb. Through its 6 O, Nb shares faces with 4 Ba and 4 La, and corners with 6 Mg.", "The formation energy is relative to bcc Ba, double hcp La, hcp Mg, bcc Nb and O₂ molecules.", "No moments survive from a start with parallel spins.", "The band gap is indirect, from Γ to X. The least direct gap lies at X."]}, "run_times": {"relaxation_and_ground_state": ["The learned potential PET-MAD, first guess at the structure, which DFT may not use (10 atoms): 13 s on 4 vCPUs (AMD EPYC).", "Our DFT code, r²SCAN single point, 2 runs (10 atoms): 7 s (4×4×4 k-mesh, spin-polarised) and 9 s (7×7×7 k-mesh) on 4 vCPUs (AMD EPYC).", "Our DFT code, r²SCAN relaxation (10 atoms, 4×4×4 k-mesh, 4 steps): 9 s on 4 vCPUs (AMD EPYC).", "Our DFT code, r²SCAN single point with band energies, 2 runs (10 atoms, 4×4×4 k-mesh): 5 s (bands at 6 k-points) and 9 s (bands at 33 k-points) on 4 vCPUs (AMD EPYC).", "Together these used 3.5 vCPU-minutes."]}}